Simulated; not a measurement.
{"formula": "CaZrRuO6", "space_group": "P-31c", "property": "magnetic ground state among collinear orders", "method": {"name": "r²SCAN", "program": "dft", "known_error": "On oxides and halides that come out as metals without a U in our tests, it told rightly whether a magnet has a net moment or is an antiferromagnet in 25 of 44, and gave moments to 32 of 38 that have no magnetic order. Its competing phases and elements may have used any of our builds. Put on one zero, their energies agreed within 0.13 meV per atom in nine of ten, but about one magnetic run in fifty ended in another state."}, "notes": ["The moments are spins alone, and a site's is that within a sphere whose radius is about 0.4 of its atom's shortest bond. That holds only a third to three quarters of a 4d or 5d ion's spin.", "The polarisation is averaged over about 0.1 eV.", "Without a U, r²SCAN can turn an insulating oxide or halide with moments into a metal.", "r²SCAN can give a metal moments that are too large, or that the real one lacks, and can choose the wrong order."], "caution": "Some of these results are doubtful; see the notes after them.", "structure": {"cell": {"a": 5.305, "c": 9.761}, "sites": [["Ca", "2b", 0, 0, 0], ["Zr", "2c", "1/3", "2/3", 0.25], ["Ru", "2d", "2/3", "1/3", 0.25], ["O", "12i", 0.0246, 0.3764, 0.6404]], "relaxed_in": "r²SCAN", "starting_structure": "a calculated one from the Alexandria database"}, "values": {"magnetic_order": "ferromagnetic", "kind_of_order_is_decided_in_this_method": true, "net_moment_μB_per_formula_unit": 2.0, "magnetisation_T": 0.2, "site_moments_μB": {"Ru": 1.13, "O": 0.06}, "spin_polarisation_at_fermi_level_percent": 100, "whole_band_gap_of_the_insulating_spin_eV": 1.59, "list_of_orders": [{"order": "parallel spins", "energy_meV_per_magnetic_atom": 0}, {"order": "spins opposed in none of the Ru–Ru pairs at 5.31 Å and half at 5.76 Å", "energy_meV_per_magnetic_atom": 21}, {"order": "spins opposed in 2/3 of the Ru–Ru pairs at 5.31 Å and 1/3 at 5.76 Å", "energy_meV_per_magnetic_atom": 35}, {"order": "spins opposed in 2/3 of the Ru–Ru pairs at 5.31 Å and half at 5.76 Å", "energy_meV_per_magnetic_atom": 45}]}, "ground_state": {"method": "r²SCAN", "program": "dft", "energy_above_hull_meV_per_atom": 120}, "notes_on_the_results": {"notes": ["By their coarse meshes of k-points, the list's energies can be several meV off.", "This is the lowest state found from nine collinear starts. The list's distances and energies, per Ru, are from rougher runs with fewer k-points, on the structure relaxed from parallel spins. With the two compared states relaxed and with the full k-points, the best other state lies 14.0 meV per Ru higher. The list leaves out further states, from +48 up.", "The Ru ions lie on a symmetry axis and, by a rough count from the net moment, may have their d level partly filled. Uniform strains that split it led to no clearly lower state, but no run started from a Jahn–Teller distortion that alternates from ion to ion. So r²SCAN could have missed a gap that needs such a distortion, or an order of the orbitals or charges.", "It is a half-metal, with its gap in the minority spin.", "The ground state leaves out spin–orbit coupling, which is strong on Ru, and can change or remove the moments, and with them the order and any gap."]}}